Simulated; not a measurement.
{"material": "amorphous SiO₂/largely crystalline HfO₂ with an oxide layer of 75% Sm and 25% Al", "family": "dipole layers between amorphous silica and largely crystalline hafnia", "design": {"dopant": "Sm", "codopant": "Al", "share": 25}, "added_cations_1e14_per_cm2": {"Al": 1.81, "Sm": 5.44}, "method": "Learned potentials made this structure. NEP89 quenched the two films, and PET-MAD relaxed them, and then, with every mass set to 25 u, melted the middle of the stack at 5000 K, held it at 3200 K for 4.5 ps, cooled it to 1400 K in 9 ps and then to 100 K, and relaxed it. r²SCAN in our DFT code at 500 eV (PAW, Γ point, dipole correction) then relaxed it for up to 12 steps, towards 0.12 eV/Å. Atoms tagged 0 stayed where the potentials put them, and those tagged 2 moved as one body. The undoped stacks' and crystalline oxides' values were calculated beforehand in our DFT code, with the same PAW files. A threshold shift is the vacuum step of a blank, which is the same stack with a layer of HfO₂, less this stack's. The learned potential is poor for open 4f shells, so it melted Y in place of Sm, and only the DFT relaxation tells the two apart. There Sm is trivalent, with its 4f electrons held in the core, so their levels are left out of the gap.", "check_against_measurements": "This method missed its check: for six elements, differences between mean shifts were 0.32 V off, where 0.25 was allowed and predicting no change gives 0.44. That supports a large change's direction, and not its size. The other quantities are unchecked. Measured with Al alone, in other stacks: +40 mV for each 10¹⁴/cm² (Suarez-Segovia et al., IEEE Electron Device Letters), and +0.12 V for 0.56 nm of its oxide (Zheng et al., IEEE Transactions on Electron Devices, 2022). No measured shift was compared for Sm.", "limits": "There is no silicon channel, gate metal or fixed charge, and the layer was put at the interface by hand. The potentials have no explicit long-range electrostatics. PET-MAD's energies favour large dipoles more than r²SCAN's do, so it probably exaggerates differences between layers. The slab's free faces can set its gap. The melt's height is fixed by an assumed volume for each oxide, which the added thickness mostly repeats.", "note": "This is one small glass. Its step scatters from glass to glass by 0.6 to 1.2 V, depending on the layer, so only the mean of many is a prediction. A state's shares are as our DFT code divides it among the atoms, and another division would give other shares.", "caution": "Some of these results are doubtful; see the notes after them.", "zero_of_the_shifts": "The blank only adds HfO₂ to HfO₂, which should shift nothing, yet its vacuum step lies 0.26 ± 0.05 V from that of the stack with no layer, for an unknown cause. So the zero of these shifts is unsure by about that much, and those from the blank were mostly more negative than the measured ones.", "threshold_shift_of_all_cells_V": {"mean": -0.41, "standard_error": 0.08, "cells": 128, "mean_from_the_stack_with_no_layer": -0.145}, "r2SCAN": {"vacuum_step_hafnia_less_silica_eV": -1.328, "slab_gap_eV": 3.871, "highest_filled_state_shares": {"O": 0.95, "Si": 0.02, "Hf": 0.01, "Al": 0.0, "Sm": 0.03}, "lowest_empty_state_shares": {"O": 0.49, "Si": 0.01, "Hf": 0.37, "Al": 0.0, "Sm": 0.13}, "threshold_shift_V": 0.36, "largest_force_left_eV_per_angstrom": 0.249, "dopants": {"Al": {"effective_coordination_number": 4.38, "oxygen_bond_angstrom": 1.809, "share_of_its_oxygens_on_Si": 0.75, "share_of_its_oxygens_on_Hf": 0.25}, "Sm": {"effective_coordination_number": 4.5, "oxygen_bond_angstrom": 2.283, "share_of_its_oxygens_on_Si": 0.38, "share_of_its_oxygens_on_Hf": 0.57}}, "Si_O_Si_bridges": 41, "oxygens_on_one_Si": 14, "O_O_bonds": 0}, "structure_from_the_learned_potentials": {"cell_angstrom": [10.5, 10.5, 29.0], "elements": "O O O Si O O Si O O Si Si Si O O Si Si O Si O Si O Si Si Si O O Si O Si O O O Si Si O O Si O O Si O O Si O O O O O O O O O O Si O Si Si O O Si O O O O O O O O Si O O O O Hf Hf O O O O O O O O Hf Hf O O Hf O O O Hf O O O O Hf Hf O O O O Hf O Hf O O O Hf O Hf Hf O O O O O Hf Hf Hf O O O Hf Hf O O Hf O Hf O O O Hf O Hf O O O O Hf O Hf O O Al O O O O O O Sm Sm Sm O Sm O O Al O O Sm Sm", "tags": "01101111001111000100001000001101110101111011110100001100111001111000101021211221222121121211111111222211122221221211122112212211122222112112221111111111111111111111", "positions_angstrom": [[9.99, 1.163, 5.216], [6.882, 1.284, 10.731], [1.152, 7.256, 13.79], [6.334, 0.602, 7.006], [10.141, 8.202, 9.187], [8.906, 7.165, 14.03], [0.897, 4.271, 11.226], [9.398, 7.905, 11.857], [8.33, 4.993, 7.709], [7.31, 4.896, 8.973], [0.123, 1.979, 9.178], [4.399, 8.638, 9.741], [8.191, 9.498, 10.445], [0.484, 9.719, 11.025], [10.016, 8.405, 7.597], [2.273, 7.023, 6.826], [2.165, 5.665, 5.928], [6.878, 5.801, 11.695], [5.89, 4.426, 8.292], [10.462, 2.546, 6.005], [2.137, 4.033, 7.997], [7.879, 7.685, 5.783], [4.056, 5.861, 11.284], [8.198, 4.75, 6.092], [9.816, 9.944, 7.096], [5.176, 10.099, 6.454], [4.969, 8.501, 6.676], [7.59, 0.715, 5.988], [8.191, 2.274, 10.672], [7.196, 6.059, 10.078], [8.616, 7.689, 7.22], [7.795, 3.615, 9.858], [8.026, 8.115, 12.98], [9.686, 8.924, 10.546], [2.608, 6.528, 8.351], [0.212, 3.292, 10.122], [9.007, 10.452, 5.771], [2.963, 6.015, 12.446], [3.683, 4.868, 10.054], [6.896, 10.363, 9.978], [2.504, 0.543, 11.843], [3.49, 7.952, 6.232], [2.745, 6.889, 13.817], [7.431, 9.44, 13.556], [9.217, 1.382, 9.728], [7.861, 4.96, 12.581], [8.546, 9.016, 5.019], [8.676, 4.24, 15.001], [6.987, 0.029, 8.371], [0.841, 7.789, 6.875], [8.214, 6.169, 5.249], [1.482, 3.083, 5.644], [2.96, 9.414, 9.755], [9.158, 0.346, 17.051], [6.249, 7.796, 5.938], [5.566, 3.624, 6.893], [2.401, 5.166, 9.137], [3.725, 8.141, 13.825], [1.391, 0.998, 9.398], [2.477, 4.132, 6.412], [10.492, 2.224, 7.588], [6.82, 7.326, 12.277], [4.32, 7.336, 10.667], [5.526, 9.611, 10.429], [5.394, 5.213, 11.893], [5.664, 2.043, 7.206], [4.088, 3.887, 6.265], [4.992, 8.235, 8.265], [1.898, 10.425, 10.524], [6.736, 4.058, 5.845], [1.238, 5.505, 10.21], [9.41, 3.754, 5.662], [3.601, 0.368, 21.967], [1.303, 2.031, 18.384], [2.189, 5.624, 22.452], [2.058, 3.497, 11.956], [7.739, 3.9, 18.23], [8.81, 2.126, 23.932], [8.811, 9.122, 23.933], [2.606, 3.911, 18.151], [1.074, 0.375, 22.167], [6.325, 3.876, 22.167], [0.752, 9.126, 23.979], [3.899, 5.085, 16.593], [10.105, 0.374, 23.559], [2.399, 2.148, 20.246], [5.838, 5.717, 16.666], [2.19, 9.124, 22.452], [10.162, 5.69, 19.739], [8.81, 5.626, 23.934], [5.463, 0.191, 18.867], [10.27, 3.158, 15.846], [6.271, 1.86, 16.831], [7.749, 2.204, 20.342], [4.929, 5.598, 20.191], [0.339, 6.158, 16.83], [3.698, 7.242, 19.78], [9.307, 0.17, 19.931], [8.853, 7.369, 21.975], [3.56, 9.122, 23.925], [8.853, 0.37, 21.976], [0.751, 2.125, 23.98], [8.978, 7.445, 19.909], [5.415, 7.618, 18.796], [1.198, 5.455, 18.439], [6.326, 0.377, 22.167], [3.6, 3.872, 21.969], [1.072, 3.874, 22.164], [4.853, 7.374, 23.554], [4.506, 3.478, 15.664], [7.441, 9.126, 22.46], [2.188, 2.126, 22.452], [7.769, 9.127, 20.315], [5.999, 2.125, 23.98], [1.511, 2.26, 16.273], [10.272, 8.928, 19.774], [5.242, 3.911, 18.38], [4.852, 0.374, 23.552], [10.105, 3.874, 23.558], [3.817, 3.89, 19.891], [4.927, 2.206, 20.209], [1.075, 7.374, 22.166], [6.326, 7.376, 22.169], [6.415, 2.093, 18.817], [4.853, 3.874, 23.553], [6.0, 5.624, 23.981], [3.918, 0.95, 14.239], [9.108, 3.801, 19.759], [0.003, 3.707, 18.018], [7.44, 2.126, 22.459], [3.558, 2.123, 23.922], [3.56, 5.626, 23.924], [0.753, 5.623, 23.978], [10.105, 7.374, 23.558], [10.253, 2.051, 19.92], [6.374, 5.728, 18.736], [3.602, 7.37, 21.967], [7.688, 5.616, 20.321], [5.351, 9.767, 16.016], [8.85, 3.873, 21.976], [7.44, 5.625, 22.461], [6.0, 9.127, 23.98], [3.761, 0.461, 19.858], [7.991, 7.149, 18.086], [3.025, 5.911, 15.095], [10.299, 6.709, 12.928], [8.742, 2.523, 12.14], [2.353, 5.592, 20.315], [9.077, 1.611, 16.072], [10.374, 5.041, 12.313], [8.045, 0.499, 18.3], [8.807, 9.38, 16.493], [6.731, 3.748, 15.985], [4.21, 1.253, 16.297], [5.145, 9.669, 13.868], [0.006, 0.436, 17.967], [2.157, 1.963, 13.371], [0.155, 2.978, 13.946], [2.892, 0.794, 18.092], [9.134, 3.863, 13.189], [2.955, 6.516, 18.013], [2.938, 9.104, 20.207], [6.525, 9.202, 17.699], [9.221, 7.256, 16.202]]}, "structure_after_r2SCAN": {"cell_angstrom": [10.5, 10.5, 29.0], "elements": "O O O Si O O Si O O Si Si Si O O Si Si O Si O Si O Si Si Si O O Si O Si O O O Si Si O O Si O O Si O O Si O O O O O O O O O O Si O Si Si O O Si O O O O O O O O Si O O O O Hf Hf O O O O O O O O Hf Hf O O Hf O O O Hf O O O O Hf Hf O O O O Hf O Hf O O O Hf O Hf Hf O O O O O Hf Hf Hf O O O Hf Hf O O Hf O Hf O O O Hf O Hf O O O O Hf O Hf O O Al O O O O O O Sm Sm Sm O Sm O O Al O O Sm Sm", "tags": "01101111001111000100001000001101110101111011110100001100111001111000101021211221222121121211111111222211122221221211122112212211122222112112221111111111111111111111", "positions_angstrom": [[9.99, 1.163, 5.216], [6.921, 1.256, 10.749], [1.144, 6.957, 13.994], [6.334, 0.602, 7.006], [10.19, 8.186, 9.172], [9.021, 7.036, 13.931], [0.97, 4.204, 11.168], [9.51, 7.808, 11.774], [8.33, 4.993, 7.709], [7.31, 4.896, 8.973], [0.136, 1.92, 9.158], [4.432, 8.627, 9.744], [8.233, 9.452, 10.412], [0.53, 9.693, 11.028], [10.016, 8.405, 7.597], [2.273, 7.023, 6.826], [2.165, 5.665, 5.928], [6.903, 5.726, 11.759], [5.89, 4.426, 8.292], [10.462, 2.546, 6.005], [2.137, 4.033, 7.997], [7.879, 7.685, 5.783], [4.069, 5.864, 11.274], [8.198, 4.75, 6.092], [9.816, 9.944, 7.096], [5.176, 10.099, 6.454], [4.969, 8.501, 6.676], [7.59, 0.715, 5.988], [8.221, 2.258, 10.674], [7.193, 6.011, 10.133], [8.616, 7.689, 7.22], [7.807, 3.59, 9.846], [8.187, 8.05, 12.935], [9.737, 8.907, 10.524], [2.608, 6.528, 8.351], [0.256, 3.211, 10.116], [9.007, 10.452, 5.771], [2.884, 6.034, 12.353], [3.735, 4.9, 10.019], [6.941, 10.346, 9.978], [2.592, 0.535, 11.758], [3.49, 7.952, 6.232], [2.786, 6.737, 13.837], [7.706, 9.441, 13.404], [9.223, 1.349, 9.712], [7.874, 4.839, 12.626], [8.546, 9.016, 5.019], [9.034, 4.257, 14.97], [6.987, 0.029, 8.371], [0.841, 7.789, 6.875], [8.214, 6.169, 5.249], [1.482, 3.083, 5.644], [2.984, 9.367, 9.728], [9.524, 0.072, 16.819], [6.249, 7.796, 5.938], [5.566, 3.624, 6.893], [2.432, 5.161, 9.121], [3.599, 8.083, 13.824], [1.39, 0.915, 9.33], [2.477, 4.132, 6.412], [10.492, 2.224, 7.588], [6.902, 7.267, 12.346], [4.391, 7.348, 10.706], [5.571, 9.588, 10.449], [5.379, 5.224, 11.962], [5.664, 2.043, 7.206], [4.088, 3.887, 6.265], [4.992, 8.235, 8.265], [1.931, 10.394, 10.485], [6.736, 4.058, 5.845], [1.245, 5.46, 10.167], [9.41, 3.754, 5.662], [4.067, -0.073, 21.811], [1.662, 1.593, 18.26], [2.655, 5.184, 22.296], [2.192, 3.504, 11.853], [8.148, 3.496, 18.08], [9.276, 1.685, 23.775], [9.278, 8.681, 23.776], [3.018, 3.481, 18.023], [1.54, -0.066, 22.01], [6.791, 3.436, 22.011], [1.218, 8.685, 23.822], [4.204, 4.775, 16.412], [10.572, -0.066, 23.403], [2.831, 1.722, 20.097], [6.121, 5.383, 16.521], [2.656, 8.684, 22.296], [10.576, 5.323, 19.583], [9.277, 5.186, 23.778], [5.825, -0.239, 18.622], [10.651, 3.106, 15.81], [6.627, 1.437, 16.632], [8.165, 1.77, 20.17], [5.356, 5.158, 20.007], [0.814, 5.256, 16.528], [4.132, 6.814, 19.623], [9.693, -0.26, 19.732], [9.319, 6.928, 21.818], [4.026, 8.682, 23.769], [9.32, -0.071, 21.819], [1.217, 1.685, 23.823], [9.364, 7.037, 19.733], [5.832, 7.195, 18.64], [1.622, 4.982, 18.355], [6.792, -0.064, 22.01], [4.066, 3.431, 21.812], [1.538, 3.434, 22.008], [5.319, 6.934, 23.397], [4.758, 3.179, 15.457], [7.907, 8.685, 22.303], [2.654, 1.685, 22.295], [8.191, 8.71, 20.166], [6.465, 1.684, 23.824], [1.832, 2.02, 16.109], [10.663, 8.496, 19.501], [5.662, 3.482, 18.188], [5.319, -0.067, 23.396], [10.572, 3.433, 23.402], [4.26, 3.436, 19.728], [5.363, 1.751, 20.025], [1.541, 6.933, 22.009], [6.792, 6.936, 22.012], [6.83, 1.655, 18.619], [5.319, 3.434, 23.396], [6.466, 5.184, 23.824], [4.26, 0.737, 14.01], [9.495, 3.37, 19.629], [0.398, 3.265, 18.068], [7.906, 1.685, 22.302], [4.024, 1.682, 23.766], [4.026, 5.185, 23.767], [1.219, 5.183, 23.822], [10.571, 6.933, 23.402], [10.674, 1.557, 19.824], [6.789, 5.301, 18.563], [4.068, 6.93, 21.811], [8.108, 5.183, 20.161], [5.586, 9.355, 15.718], [9.316, 3.432, 21.819], [7.906, 5.185, 22.304], [6.466, 8.686, 23.824], [4.169, 0.02, 19.686], [8.454, 6.703, 17.881], [3.305, 5.676, 14.947], [10.408, 6.615, 12.842], [8.81, 2.477, 12.138], [2.803, 5.138, 20.167], [9.433, 1.477, 16.022], [10.431, 4.964, 12.24], [8.426, 0.126, 18.107], [9.22, 9.094, 16.23], [7.047, 3.385, 15.76], [4.503, 0.854, 16.143], [5.31, 9.401, 13.486], [0.376, 0.064, 17.742], [2.468, 1.978, 13.373], [0.365, 2.926, 13.88], [3.196, 0.31, 17.973], [9.302, 3.805, 13.171], [3.282, 6.151, 17.867], [3.367, 8.662, 20.073], [6.92, 8.777, 17.336], [9.826, 6.8, 15.988]]}, "notes_on_the_results": {"known_limit": "Where our DFT code holds a lanthanide's 4f shell in the core, it uses pslibrary's PAW files with an added f projector. That projector was set by agreement with VASP, so a repeat in VASP isn't wholly independent. "}, "run_times": ["melt and quench of 2 cells with the learned potential PET-MAD, 64 runs (164 atoms): 2,030 to 4,439 s each on 4 vCPUs (AMD EPYC, Intel Xeon).", "r²SCAN relaxation in our DFT code, 128 runs (164 atoms): 111 to 1,265 s each on 16 vCPUs (AMD EPYC, Intel Xeon).", "HSE06 single point in our DFT code, 4 runs (164 atoms): 467 to 897 s each on 16 vCPUs (AMD EPYC, Intel Xeon)."]}